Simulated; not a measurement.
{"formula": "RbCl", "space_group": "Fm-3m", "property": "the elastic constants, and the bulk, shear and Young's moduli", "method": {"name": "small strains, starting from the crystal as relaxed in vdW-DF3-opt2", "program": "VASP 6.6.1", "run_in": "vdW-DF3-opt2", "as_run": ["VASP strained the relaxed crystal, in vdW-DF3-opt2."], "in_general": "The cell is strained slightly along each independent direction, its atoms are relaxed, and the elastic constants are read from the stresses, in the ground state's own method and magnetic order. The moduli are Hill's means for a dense polycrystal at 0 K. They say how a perfect crystal gives at first, and nothing of when it yields or breaks. Our DFT code, VASP or ABINIT gives the forces and stresses, and our own scripts fit the constants to them. Outside our DFT code they also relax the atoms, and they correct VASP's stress for its cutoff."}, "notes": ["VASP strained the relaxed crystal, in vdW-DF3-opt2."], "caution": "Some of these results are doubtful; see the notes after them.", "structure": {"cell": {"a": 6.535}, "sites": [["Rb", "4a", 0, 0, 0], ["Cl", "4b", 0.5, 0.5, 0.5]], "relaxed_in": "vdW-DF3-opt2", "starting_structure": "a measured one from the Crystallography Open Database"}, "values": {"bulk_modulus_in_GPa": 18, "shear_modulus_in_GPa": 9, "Young's_modulus_in_GPa": 23}, "notes_on_the_results": {"notes": ["Elastic constants in GPa (atoms relaxed under strains of about 1%): C₁₁ = 45.9, C₁₂ = 4.3, C₄₄ = 4.6.", "A polycrystal, by Hill's mean: bulk modulus 18.2 GPa, shear modulus 8.9 GPa, Young's modulus 22.8 GPa, Poisson's ratio 0.29. The crystal is so anisotropic that the mean is only a rough guide, since Reuss's and Voigt's bounds put the shear modulus between 6.6 and 11.1 GPa."]}, "run_times": {"this_calculation": ["The learned potential PET-OMat, finite-difference Hessian to precondition DFT's relaxation, 2 runs (2 atoms): 1 s each on 4 vCPUs (AMD EPYC).", "VASP, vdW-DF3-opt2 relaxation in a fixed cell for the elastic constants, 2 runs (2 atoms, 7×7×7 k-mesh, 1 step): 21 to 38 s each on 16 vCPUs.", "Together these used 16 vCPU-minutes."]}}